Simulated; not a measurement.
{"formula": "Rb2TeSe2", "space_group": "Cmc2_1", "property": "large polarons", "method": {"name": "r²SCAN+rVV10, by Fröhlich's model and Feynman's solution of it, from the band masses, the Born charges and the vibrations at Γ, with the response to a field in r²SCAN", "program": "dft", "known_error": "In our tests on six simple semiconductors and halides, the electrons' coupling lay within 20% of the value that follows from measurements in five (listed by Devreese, arXiv:cond-mat/0004497) and was half of it in CuCl (whose measured phonon we took from memory), and holes, edges of d or f bands and compounds of Pb, Bi or Po weren't tested."}, "notes": ["Spin–orbit coupling is left out. Where an edge is made of the levels of Te or Se, other than s levels, it can change that carrier's mass severalfold, and the other values change with the mass.", "Masses are in electron masses, at the polar phonons' energy from each band edge, and α is the Fröhlich coupling. The model leaves out short-range forces, which can trap a carrier whatever its α.", "Here k is in the reciprocal vectors of the cell that is given.", "The remaining notes are on the crystal's structure and ground state.", "Without spin–orbit coupling, a narrow gap in r²SCAN+rVV10 of a compound of Sb, Te, Hg or Tl can be too wide as well as too narrow."], "caution": "Some of these results are doubtful; see the notes after them.", "values": {"electron_frohlich_coupling": 1.52, "electron_polaron_binding_meV": 25, "electron_polaron_mass_m_e": 0.71, "hole_frohlich_coupling": null, "hole_polaron_binding_meV": null, "hole_polaron_mass_m_e": null, "mean_longitudinal_polar_phonon_meV": 17}, "structure": {"cell": {"a": 7.917, "b": 10.927, "c": 7.972}, "sites": [["Rb", "4a", 0, 0.0767, 0], ["Rb", "4a", 0, 0.3996, 0.2], ["Te", "4a", 0, 0.279, 0.6419], ["Se", "8b", 0.2544, 0.1609, 0.3386]], "relaxed_in": "r²SCAN+rVV10", "starting_structure": "a calculated one from the Materials Cloud three-dimensional crystals database, as copied in the data set Massive Atomic Diversity"}, "ground_state": {"method": "r²SCAN+rVV10", "program": "dft", "energy_above_hull_meV_per_atom": 0, "magnetic_order": "none"}, "notes_on_the_results": {"notes": ["ε∞ is 6.40 and ε₀ is 10.0, and 1/ε∞ − 1/ε₀, as a mean over directions, is 0.0592. The longitudinal polar modes that screen most lie between 8 and 26 meV. One mean stands for them only roughly.", "Electrons, at a point near k = (0, 0.53, 0): the conductivity mass is 0.49, and α uses ⟨√m⟩² = 0.63. Summed over the polar modes, α is 1.52, and with a mean phonon of 16 meV the length √(ħ/2mω) is 19.1 Å. The polaron is bound by 25.4 meV, and its mass is 0.71. With the band's anisotropy, the coupling is taken to add to the polaron's mass as α = 1.94 would in a round band. By direction and band, the masses run from about 0.25 to 5.0 or more, so one mass stands for them only roughly.", "Holes, at a point near k = (0, 1, 0.25): the conductivity mass is 0.87, and α uses ⟨√m⟩² = 0.92. Summed over the polar modes, α is 1.73, and with a mean phonon of 17 meV the length √(ħ/2mω) is 15.8 Å. The polaron is bound by 29.4 meV, and its mass is 1.2. None of these numbers for the holes counts as a value, since in r²SCAN+rVV10 another valley at a point near k = (0.75, 0, 0), or a flat stretch of the band, lies within 0.05 eV of their edge, and the model leaves that out.", "With so narrow a calculated gap, ε∞ and a light band's mass can be far off, and the polarons' values with them."]}, "run_times": {"this_property": ["r²SCAN+rVV10 finite-difference Γ-point phonons with their ground state (10 atoms, 60 k-points): 72 s on 16 vCPUs (AMD EPYC).", "r²SCAN DFPT permittivity and Born charges with their ground state (10 atoms, 60 k-points, 240-point k-mesh for the density and further k-points of its own for the field's response): 60 s on 16 vCPUs (AMD EPYC).", "r²SCAN+rVV10 single point with band energies, 2 runs (10 atoms, 32 k-points): 16 s (bands at 105 k-points) and 17 s (bands at 98 k-points) on 16 vCPUs (AMD EPYC).", "r²SCAN+rVV10 single point with band energies, 5 runs (10 atoms, 32 k-points): from 14 s (bands at 10 k-points) to 18 s (bands at 14 k-points) on 4 vCPUs (AMD EPYC), summing to 80 s.", "Together these used 49 vCPU-minutes."]}}